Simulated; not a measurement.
{"material": "amorphous Ga₅₀In₄₃Zn₇ oxide", "nominal_atomic_percent": {"Ga": 20.28, "In": 17.44, "O": 59.43, "Zn": 2.84}, "how_its_cells_were_made": "The learned potential PET-MAD-S 1.6 cooled 6 melts of about 101 atoms (starting temperature 3100 to 3700 K) at 68 to 81 K/ps, with its pressure corrected to DFT's, to 45% of their starting temperature, and then to 300 K in a few ps. VASP, in r²SCAN+rVV10 without spin, then relaxed each glass's atoms and volume at 0 K. Springs kept the hot anions from pairing. So fast a quench leaves more disorder than a real glass has, and the composition may really crystallise or unmix.", "cell": "Number 3 of 6. One cell's values scatter about the glass's.", "atoms_in_the_cell": {"Ga": 20, "In": 18, "O": 60, "Zn": 3}, "structure": {"method": "A learned potential's quench, last relaxed in r²SCAN+rVV10 by our DFT code.", "cubic_cell_side_angstrom": 10.929, "positions_angstrom": {"Ga": [[8.25, 5.53, 5.91], [5.47, 0.56, 0.53], [5.88, 0.28, 3.76], [3.61, 2.06, 6.28], [10.26, 9.84, 4.34], [9.43, 2.74, 9.92], [8.97, 0.51, 7.21], [1.96, 4.46, 5.24], [6.38, 6.9, 1.49], [4.29, 3.79, 8.69], [7.31, 3.57, 3.83], [1.67, 5.06, 2.21], [10.05, 2.71, 4.67], [1.62, 7.56, 10.55], [3.32, 2.71, 0.5], [2.72, 10.62, 9.99], [9.48, 4.93, 1.83], [9.3, 6.02, 9.94], [10.78, 6.54, 4.5], [1.79, 1.14, 4.42]], "In": [[4.26, 8.82, 1.73], [10.14, 10.45, 10.0], [0.23, 1.99, 1.58], [1.21, 10.24, 7.03], [9.07, 8.24, 7.07], [0.93, 6.38, 7.42], [1.32, 9.89, 1.73], [8.45, 0.48, 1.83], [1.08, 4.46, 10.25], [4.4, 3.37, 3.62], [9.44, 8.29, 1.69], [3.94, 7.96, 8.0], [5.2, 5.51, 6.05], [6.69, 5.42, 9.01], [7.07, 9.05, 9.77], [6.45, 1.54, 8.57], [6.57, 3.65, 0.64], [6.78, 8.37, 4.08]], "O": [[0.16, 2.97, 9.2], [5.87, 8.35, 0.42], [9.18, 9.97, 5.8], [1.0, 10.42, 4.93], [7.84, 4.22, 2.19], [4.56, 2.19, 7.77], [1.81, 6.03, 0.66], [8.41, 4.36, 9.9], [2.87, 4.91, 3.54], [0.21, 8.59, 0.28], [7.48, 10.31, 3.29], [2.5, 8.53, 2.85], [9.92, 6.25, 6.17], [2.89, 9.02, 0.11], [6.21, 5.65, 0.2], [5.89, 3.37, 9.58], [10.88, 5.34, 3.03], [7.07, 0.59, 6.82], [2.97, 3.68, 9.89], [1.14, 0.2, 10.82], [10.23, 10.23, 2.5], [9.67, 1.3, 0.26], [10.74, 0.29, 8.15], [1.67, 0.85, 2.58], [10.23, 8.06, 3.76], [8.62, 9.73, 8.48], [2.36, 7.08, 8.92], [5.17, 7.38, 2.94], [6.24, 2.09, 3.87], [6.92, 1.61, 0.92], [8.79, 4.15, 4.77], [10.36, 3.81, 0.67], [5.93, 4.76, 4.24], [7.51, 7.28, 5.73], [4.06, 7.25, 5.98], [3.68, 1.49, 4.5], [1.54, 6.39, 5.21], [4.93, 10.77, 2.15], [8.49, 1.69, 8.75], [7.8, 7.32, 2.6], [9.56, 2.0, 3.05], [1.26, 4.36, 6.96], [3.76, 1.04, 10.81], [5.43, 9.82, 4.93], [1.84, 3.37, 1.35], [7.0, 4.8, 6.99], [8.53, 9.68, 0.36], [5.95, 10.85, 9.82], [8.12, 7.04, 8.94], [1.94, 1.37, 6.51], [4.69, 3.24, 1.57], [9.36, 6.42, 0.78], [0.28, 8.36, 7.25], [4.7, 5.53, 8.18], [3.72, 3.89, 5.76], [2.92, 9.96, 8.28], [0.98, 2.96, 4.43], [0.07, 6.08, 9.35], [9.9, 1.88, 6.24], [5.86, 8.57, 8.04]], "Zn": [[3.1, 7.49, 4.33], [6.13, 9.9, 6.71], [0.48, 2.47, 7.4]]}}, "density": {"method": "The volume that VASP's r²SCAN+rVV10 gave after the learned potential's quench.", "known_error": "It was 4% from the measured density (root mean square) in 45 oxide glasses and dense films.", "g_per_cm3": 5.87}, "thermal_conductivity": {"method": "Calculated by the harmonic theory of Allen and Feldman, in r²SCAN+rVV10 without spin, by our plane-wave PAW DFT code. That relaxed the cell's atoms again at its volume, to 0.003 eV/Å, and found its force constants by perturbation theory, at 500 eV and Γ. They were interpolated to 4×4×4 wavevectors, with the long-ranged forces of the Born charges. A mode's diffusivity sums its couplings to the others by the heat flux, and we gave that sum's delta function a Gaussian's standard deviation of 1 meV, which is four spacings of the lower half of the modes. The modes have Bose–Einstein statistics, and the structure is frozen at every temperature. Anharmonicity, the long free paths of sound waves, any electrons' heat and a film's interfaces are left out.", "known_error": "It usually reads low, and it failed its check on films. For about 55 bulk oxide glasses at room temperature, it gave a median 0.8 of the measured value, and 0.65 to 1.1 for eight in ten. About a quarter of those were measured as diffusivities, which we multiplied by our own heat capacities. For 19 oxide and nitride films the median was 0.8 too, but that range was 0.5 to 1.6, and it predicted the changes between one laboratory's films no better than assuming none. In–Zn and In–Ga–Zn oxides read 0.45 to 0.75, and no oxide of Hf or Zr could be checked. Other temperatures are nearly unchecked, and the cold values can be much lower still, as Si₃N₄'s was at 100 K.", "at_300_k_w_per_m_k": 0.752, "along_x_y_and_z_at_300_k_w_per_m_k": [0.748, 0.733, 0.775], "by_temperature_w_per_m_k": {"100 K": 0.433, "150 K": 0.562, "200 K": 0.65, "250 K": 0.71, "300 K": 0.752, "400 K": 0.803, "500 K": 0.831, "600 K": 0.848}}, "dielectric_response": {"method": "Perturbation theory in r²SCAN+rVV10 by our DFT code, on a shifted 2×2×2 mesh, with the ions' part from the harmonic modes at Γ. One soft mode can dominate that part in a cell.", "known_error": "These weren't themselves checked against measurements. In 356 oxide cells both constants were a median 2% above those of a method in VASP, whose static constant erred by about 25% against measured oxides. That one was 1.6 to 1.8 times too high for five of nine films with much La or Zr, and only 0.4 to 0.6 of the four highest measured constants, those of Nb₂O₅, SrTa₂O₆, LaLuO₃ and a bismuth borate.", "electronic_dielectric_constant": 3.95, "static_dielectric_constant": 12.4, "mean_born_charges_e": {"Ga": 2.89, "In": 3.2, "O": -2.03, "Zn": 2.15}}, "run_times": ["r²SCAN+rVV10 relaxation, perturbation theory with a field and Allen–Feldman sums in our DFT code (101 atoms): 699 s on 16 vCPUs (AMD EPYC)."]}